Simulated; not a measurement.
{"formula": "Y3Au4In2", "space_group": "Amm2", "property": "plasma frequency and Fermi velocity", "method": {"name": "r²SCAN", "program": "The DFT code and BoltzTraP2 26.3.1", "known_error": "In our tests on 28 metals, its plasma frequencies missed the measured ones by 13% in the median and were mostly too high, most of all in the magnets Fe and FeSn, at 1.7 and 2.6 times the measured."}, "notes": ["BoltzTraP2 interpolated the bands from 453 irreducible k-points. The sums over the Fermi surface are at 300 K, without spin–orbit coupling. The plasma frequency is Drude's, unscreened. All electrons are taken to have one mean free path λ, which isn't calculated. Correlations that make electrons heavier are left out."], "structure": {"cell": {"a": 3.809, "b": 13.352, "c": 7.901}, "sites": [["Y", "2a", 0, 0, 0], ["Y", "4d", 0, 0.187, 0.3697], ["Au", "2a", 0, 0, 0.5849], ["Au", "2b", 0.5, 0, 0.2972], ["Au", "4e", 0.5, 0.1738, 0.0695], ["In", "4e", 0.5, 0.1312, 0.7159]], "relaxed_in": "r²SCAN", "starting_structure": "a calculated one, made by putting other elements into a structure from the Materials Project or the Crystallography Open Database and relaxing it with the learned potential PET-OMat"}, "values": {"plasma_frequency_eV": 3.61, "rms_fermi_velocity_1e5_m_per_s": 4.3, "resistivity_times_mean_free_path_1e-16_ohm_m2": 18.8, "lowest_plasma_frequency_eV": 2.4, "highest_plasma_frequency_eV": 5.08, "resistivity_times_mean_free_path_along_best_axis_1e-16_ohm_m2": 9.65, "resistivity_times_mean_free_path_along_worst_axis_1e-16_ohm_m2": 44.2}, "ground_state": {"method": "r²SCAN", "program": "dft", "energy_above_hull_meV_per_atom": 17, "magnetic_order": "none"}, "notes_on_the_results": {"notes": ["The plasma frequency is 5.08 eV along a, 2.72 along c and 2.40 along b, with a root mean square of 3.61. On their own k-mesh, these sums have 0.60 states per eV and atom at the Fermi level.", "The resistivity times λ is 9.65 × 10⁻¹⁶ Ω m² along a, 29.9 along c and 44.2 along b, with a harmonic mean of 18.8."]}, "run_times": {"this_property": ["r²SCAN single point with band energies (9 atoms, 210 k-points, bands at 72 k-points): 33 s on 4 vCPUs (AMD EPYC).", "r²SCAN single point with band energies, 4 runs (9 atoms, 210 k-points): from 20 s (bands at 195 k-points) to 31 s (bands at 453 k-points) on 16 vCPUs (AMD EPYC), summing to 1.7 min.", "BoltzTraP2, band interpolation and Boltzmann transport, 3 runs (9 atoms, 6 bands): from 7 s (72 irreducible k-points) to 10 s (453 irreducible k-points) on 4 vCPUs (AMD EPYC), summing to 24 s.", "Together these used 32 vCPU-minutes."]}}